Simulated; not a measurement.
{"formula": "ScRh2Ge", "space_group": "I4/mmm", "property": "orbital make-up of the electronic states", "method": {"name": "r²SCAN, with Löwdin's projections of the states", "program": "our DFT code", "known_error": "In our tests on 61 crystals, our DFT code and VASP agreed within 0.05 eV on a centre and 1 point on a share nine times in ten, but another choice of orbitals often changes a share by 10 to 60% of itself, and typically moves a centre by 0.1 eV, or by 0.3 for an early metal's d and 0.7 for a metal's p."}, "notes": ["Our DFT code projects the states on free atoms' orbitals, made orthogonal by Löwdin's method, and our own script averages over energy, so counts and shares are approximate.", "A shell's centre is the mean energy of the middle 80% of its filled states, over all its element's atoms, and its marks are the means around their 10% and 90% points. Its count includes its share of the bonds, so a formally empty shell has one too.", "Energies are from the Fermi level, and states are counted down to −12 eV, or −17 for Sc 3d, Ge 4s and Ge 4p. A shell may have gaps between its marks, so its centre is a mean and needn't be a level. Weight in a distant band can pull a mark far out, and the centre too.", "Densities of states are of both spins, and are converged to about 5%, except beside narrow peaks and in dips. Those at the Fermi level are averaged over about 0.1 eV, so beside a steep edge they take in its tail.", "The rest of the states lies in shells that aren't named, such as most elements' outer s, or in no orbital, as between the atoms. Most metals' empty p shells aren't projected on, so their neighbours' counts and shares take in part of that weight.", "The d shell of Sc is wide enough to take in part of the neighbours' states, so its weight in the filled states and at the Fermi level can be too high."], "caution": "The crystal's structure or ground state is in some doubt; see the notes after the results.", "values": {"filled_shells": {"Sc 3d": {"electrons_per_atom": 1.9, "centre_eV": -3.01, "lower_mark_eV": -6.3, "upper_mark_eV": -0.8}, "Rh 4d": {"electrons_per_atom": 8.4, "centre_eV": -2.98, "lower_mark_eV": -4.9, "upper_mark_eV": -1.5}, "Ge 4s": {"electrons_per_atom": 1.4, "centre_eV": -9.78, "lower_mark_eV": -10.6, "upper_mark_eV": -4.4}, "Ge 4p": {"electrons_per_atom": 2.9, "centre_eV": -4.29, "lower_mark_eV": -5.9, "upper_mark_eV": -1.2}}, "states_at_the_fermi_level_per_eV_per_atom": 0.25, "mean_states_per_eV_per_atom_in_ranges_from_the_fermi_level": {"−1.5 to 0 eV": 0.42, "−0.3 to 0 eV": 0.24, "0 to 0.3 eV": 0.28, "0 to 1.5 eV": 0.5}, "shares_at_the_fermi_level_percent": {"Rh 4d": 46, "Sc 3d": 22, "Ge 4p": 21, "Ge 4s": 2, "the rest": 9}, "states_at_the_fermi_level_per_eV_per_atom_of_its_element": {"Sc 3d": 0.22, "Rh 4d": 0.23, "Ge 4s": 0.018, "Ge 4p": 0.21}}, "structure": {"cell": {"a": 4.169, "c": 6.845}, "sites": [["Sc", "2a", 0, 0, 0], ["Rh", "4d", 0, 0.5, 0.25], ["Ge", "2b", 0, 0, 0.5]], "relaxed_in": "r²SCAN", "starting_structure": "a calculated one from the Alexandria database"}, "ground_state": {"method": "r²SCAN", "program": "our DFT code", "energy_above_hull_meV_per_atom": 19, "magnetic_order": "none"}, "notes_on_the_results": {"notes": ["Within 1.5 eV of the Fermi level the density of states, per eV and atom and averaged over about 0.1 eV, is highest (1.18) at +0.85 eV. It stays above half of that from +0.58 to +1.03 eV. Within 1.5 eV of the Fermi level it is lowest (0.24) at −0.10 eV.", "The remaining notes are on the crystal's structure and ground state.", "Learned potentials relaxed some other structures of this formula and put them higher, and DFT didn't calculate them, so one may still be lower."]}, "run_times": {"this_property": ["Our DFT code, r²SCAN single point with density of states (4 atoms, 10×10×10 k-mesh, 19×19×19 k-mesh for the density of states): 36 s on 4 vCPUs (AMD EPYC)."]}}